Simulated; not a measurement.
{"formula": "Ta2VSb", "space_group": "Ama2", "property": "plasma frequency and Fermi velocity", "method": {"name": "r²SCAN", "program": "The DFT code and BoltzTraP2 26.3.1", "known_error": "In our tests on 28 metals, its plasma frequencies missed the measured ones by 13% in the median and were mostly too high, most of all in the magnets Fe and FeSn, at 1.7 and 2.6 times the measured."}, "notes": ["BoltzTraP2 interpolated the bands from 4394 irreducible k-points. The sums over the Fermi surface are at 300 K, without spin–orbit coupling. The plasma frequency is Drude's, unscreened. All electrons are taken to have one mean free path λ, which isn't calculated. Correlations that make electrons heavier are left out."], "structure": {"cell": {"a": 5.217, "b": 7.247, "c": 7.291}, "sites": [["Ta", "4a", 0, 0, 0], ["Ta", "4b", 0.25, 0.1233, 0.3671], ["V", "4b", 0.25, 0.3702, 0.1167], ["Sb", "4b", 0.25, 0.2397, 0.7439]], "relaxed_in": "r²SCAN", "starting_structure": "a calculated one from the Open Quantum Materials Database"}, "values": {"plasma_frequency_eV": 2.09, "rms_fermi_velocity_1e5_m_per_s": 2.85, "resistivity_times_mean_free_path_1e-16_ohm_m2": 34.3, "lowest_plasma_frequency_eV": 2.05, "highest_plasma_frequency_eV": 2.13, "resistivity_times_mean_free_path_along_best_axis_1e-16_ohm_m2": 33.1, "resistivity_times_mean_free_path_along_worst_axis_1e-16_ohm_m2": 35.3}, "ground_state": {"method": "r²SCAN", "program": "dft", "energy_above_hull_meV_per_atom": 34, "magnetic_order": "none"}, "notes_on_the_results": {"notes": ["The plasma frequency is 2.13 eV along a, 2.09 along b and 2.05 along c, with a root mean square of 2.09. On their own k-mesh, these sums have 0.36 states per eV and atom at the Fermi level.", "The resistivity times λ is 33.1 × 10⁻¹⁶ Ω m² along b, 34.5 along a and 35.3 along c, with a harmonic mean of 34.3."]}, "run_times": {"this_property": ["r²SCAN single point with band energies (8 atoms, 320 k-points, bands at 111 k-points): 28 s on 4 vCPUs (AMD EPYC).", "r²SCAN single point with band energies, 10 runs (8 atoms, 320 k-points): from 15 s (bands at 250 k-points) to 41 s (bands at 1,629 k-points) on 16 vCPUs (AMD EPYC), summing to 4.3 min.", "BoltzTraP2, band interpolation and Boltzmann transport, 4 runs (8 atoms, 9 bands): from 3 s (111 irreducible k-points) to 14 s (1,629 irreducible k-points) on 4 vCPUs (AMD EPYC), summing to 25 s.", "BoltzTraP2, band interpolation and Boltzmann transport (8 atoms, 9 bands, 4,394 irreducible k-points): 53 s on 32 vCPUs (AMD EPYC).", "Together these used 1.7 vCPU-hours."]}}